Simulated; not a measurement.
{"formula": "BaAu2SiS4", "space_group": "I222", "property": "refractive index and optical absorption", "method": {"name": "r²SCAN+rVV10 by independent particles, moved to HSE06's gap, without excitons, local fields, phonons or spin–orbit coupling", "program": "dft", "known_error": "In our tests on 54 crystals with direct gaps over 1.2 eV, it missed the refractive index measured below the gap by 3% on average, while Abbe numbers were about a quarter too high, and absorption near the edge was often only half the measured."}, "notes": ["If p, d or f levels of Au form a band edge, spin–orbit coupling mixes them, which can brighten a weak or forbidden transition, though not one that parity forbids, and can shrink the spread between polarisations.", "The onsets share the error of HSE06's gap. In our tests on 150 semiconductors to which it gave 1 to 4 eV, HSE06 missed the measured gap by 0.3 eV on average, and was up to about 1 eV too narrow in ionic ones.", "Coordinates of k are in the reciprocal axes of the conventional cell.", "The remaining notes are on the crystal's structure and ground state.", "The gap in r²SCAN+rVV10 is typically 20 to 30% too narrow, by our tests."], "caution": "Some of these results are doubtful; see the notes after them.", "structure": {"cell": {"a": 6.27, "b": 7.654, "c": 7.998}, "sites": [["Ba", "2a", 0, 0, 0], ["Au", "4j", 0, 0.5, 0.1807], ["Si", "2c", 0, 0, 0.5], ["S", "8k", 0.1894, 0.1667, 0.6567]], "relaxed_in": "r²SCAN+rVV10", "starting_structure": "a calculated one, made by putting other elements into a structure from the Materials Project or the Crystallography Open Database and relaxing it with the learned potential PET-OMat"}, "values": {"refractive_index_at_long_wavelengths": 2.48, "electronic_permittivity": 6.17, "refractive_index_at_589_nm": 2.67, "refractive_index_at_589_nm_by_polarisation": {"along a": 2.7, "along b": 2.64, "along c": 2.66}, "birefringence_at_long_wavelengths": 0.112, "birefringence_at_589_nm": 0.057, "abbe_number": null, "onset_of_direct_absorption_at_1_per_μm_eV": 2.79, "onset_above_band_gap_eV": 1.11, "onset_of_direct_absorption_at_10_per_μm_eV": 3.33, "direct_absorption_at_589_nm_per_μm": 0, "efficiency_of_an_ideal_solar_cell_0.5_μm_thick_by_direct_absorption_percent": 8.3}, "ground_state": {"method": "r²SCAN+rVV10", "program": "dft", "energy_above_hull_meV_per_atom": 29, "magnetic_order": "none"}, "notes_on_the_results": {"notes": ["Every transition is moved up by 0.51 eV, which makes the least direct gap 2.11 eV, as in HSE06. The band gap in HSE06 is 1.68 eV, and without phonons nothing is absorbed between the two.", "The transition across r²SCAN+rVV10's least direct gap, at the zone-boundary point k = (0, 0, 1), is weak: its Kane energy 2|p|²/m is 0.45 eV, as a mean over polarisations (0.00 along a, 0.00 along b and 1.4 along c). The first transition at that point whose mean Kane energy is 1 eV or more lies 0.96 eV higher.", "Direct absorption that is under 1 per μm, but can still matter in a thick piece, begins at the least direct gap of 2.11 eV.", "Some polarisation reaches 1 per μm at 2.18 eV, and at 3.06 eV all of them do, a spread of 0.88 eV. By axis, it is first reached at 2.99 eV along a, 3.06 eV along b and 2.18 eV along c.", "Up to 9 eV, the mean ε₂, smoothed, has peaks of 8.9 at 5.3 eV and 8.1 at 6.4 eV.", "The mean index rises by 0.1424 from 656 to 486 nm, for an Abbe number of 11.7, which doesn't count, since the crystal absorbs at or near those wavelengths.", "Sunlight (AM1.5G) offers 23.0 mA/cm² above the band gap of 1.68 eV, of which a film 500 nm thick on a mirror, with no reflection at its front, absorbs 6.7 by direct transitions. With only the radiative loss of a perfect absorber with that gap, a film's efficiency would be 8.3%. With so indirect a gap a real film also absorbs with a phonon's help, as silicon does, and could be far more efficient.", "Spin–orbit coupling, which is left out, narrows the least direct gap by 0.06 eV, and may move the onsets by as much. The absorption at 589 nm could then be much stronger."]}, "run_times": {"this_property": ["HSE06 single point with band energies (8 atoms, 5×5×5 k-mesh, bands at 1 k-point): 30 s on 16 vCPUs (AMD EPYC).", "r²SCAN+rVV10 single point with independent-particle optics, 2 runs (8 atoms, 96 k-points): 20 s (1 k-point for the optics, 20 empty bands) and 2.8 min (41 empty bands) on 4 vCPUs (AMD EPYC).", "Together these used 20 vCPU-minutes."]}}